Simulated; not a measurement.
{"formula": "CaOBr2", "space_group": "Cm", "property": "Bader charges", "method": {"name": "r²SCAN, with Bader's analysis of the density", "program": "our DFT code", "known_error": "In our tests on over 100 crystals, our DFT code's and VASP's mean charges of an element differed by 0.01 e in the median, and by about 0.3 e at most, in perchlorates, where our DFT code's match a calculation with all the electrons."}, "notes": ["Sites are numbered by element in the order of the structure's list, and are given only where an element's atoms differ by 0.05 e or more.", "A Bader charge is not an oxidation state: in a salt it's usually smaller, and in an alloy it also counts how the atoms share the space.", "Our own script averages the atoms' charges, and gives any maximum of the density on a bond between two like atoms of a non-metal or metalloid to those atoms.", "The remaining notes are on the crystal's structure and ground state.", "The gap of a halide in r²SCAN is typically 25 to 35% too narrow, by our tests."], "structure": {"cell": {"a": 6.794, "b": 4.005, "c": 7.706, "beta": 112.81}, "sites": [["Ca", "2a", 0, 0, 0], ["O", "2a", 0.299, 0, 0.9071], ["Br", "2a", 0.1039, 0, 0.6545], ["Br", "2a", 0.7747, 0, 0.2597]], "relaxed_in": "r²SCAN", "starting_structure": "a calculated one from the Open Quantum Materials Database"}, "values": {"mean_charges_e": {"Ca": 1.59, "O": -1.08, "Br": -0.26}, "charges_of_unlike_sites_e": {"Br1": 0.19, "Br2": -0.7}, "mean_basin_volumes_Å3": {"Ca": 12.9, "O": 15.3, "Br": 34.2}}, "ground_state": {"method": "r²SCAN", "program": "our DFT code", "energy_above_hull_meV_per_atom": 37, "magnetic_order": "none"}, "run_times": {"this_property": ["Our DFT code, r²SCAN single point with Bader charges (4 atoms, 405 k-points): 17 s on 4 vCPUs (Intel Xeon)."]}}